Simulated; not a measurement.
{"film": "amorphous InGaZnO₄ (cooled at 3 K/ps)", "defect": "one added H", "method": "Plane-wave PAW DFT in VASP 6.6.1, with the potentials In_d, Ga_d_GW, Zn, O and H, at 450 eV, in a periodic amorphous cell of about 72 metal atoms, made self-consistent at the one k-point (¼, ¼, ¼). Each run begins with a rough one in PBEsol, which in a charged cell gives a BRMIX warning, as it starts from neutral atoms. Every run is a single point at a structure that r²SCAN relaxed in our DFT code, in a cell that a learned potential had quenched. A defect's structure is a minimum from a search about one site. It needn't be the lowest there, nor its charge the stable one. The cell has one defect for about 100 O, and a uniform background cancels any charge. Its O are matched to the perfect film's by the least movement, which also names any vacant site, and a distance from the defect is from the nearest of that site and its H. r²SCAN and LAK are meta-GGAs, and HSE06 is a screened hybrid. A shift is a core electron's binding energy, as XPS sees it, less its element's mean in the perfect cell. An initial-state shift has no hole, and is that of the depth of r²SCAN's 1s level, for the metals too. A shift with the hole comes from the cost in total energy of taking an electron from one atom's O 1s, In 3d, Ga 2p or Zn 2p shell and out of the cell, while the valence electrons relax, without spin, and the atoms and the other core electrons are held. That cost less the 1s level's depth is set against its mean over eight O, or two atoms of that metal, drawn at random from the perfect cell, and the difference is added to the initial-state shift. A defect's cell is aligned with the perfect one on the levels of the half of the atoms that lie furthest from the defect. The atoms described are any hydroxyl's O, the nearest metal to any H on metal and, where electrons are trapped, the nearby metal or pair of metals whose spheres gain most s electrons in r²SCAN. Beside an H, those must also match the metals that hold the electrons in our DFT code. If that leaves no O or no metal, the most changed one is added, which is that within 4 Å whose 1s level the defect moves most, up or down. In, Ga and Zn count as bonded to O within 2.65, 2.35 and 2.5 Å, and to H within 2.45, 2.2 and 2.25, and H to O within 1.3.", "film's_making": "The film is modelled by 8 cubic, periodic and stoichiometric cells of 168 atoms, with no surface and no hydrogen of their own. A learned potential cooled each from a melt, at 3 K/ps from 1,900 to 700 K, at no pressure. r²SCAN relaxed the cells to zero pressure, though a cube keeps a shear stress of about 1 GPa, and aged them: it put a vacancy (neutral, and +2) or a proton at each O, or a hydride beside each metal atom, relaxed, undid that and relaxed again, and kept any form that was over 0.04 eV lower with no O–O or metal–metal bond. A wider search can still find lower ones. A sputtered or ALD film isn't made so, and its structure may differ.", "known_errors": "An initial-state shift can have the wrong sign beside a defect: in our first 450 or so defects, r²SCAN's hole added 0.4 to 1.0 eV at a hydroxyl, and took 0.3 to 1.0 eV from a metal with trapped electrons, 0.2 ± 0.1 from a hydride's metal and 0.1 ± 0.2 from an O beside a vacancy. Beside a charged defect that was alone, with no free carriers, the shifts would be roughly 0.2 eV higher for each positive charge and lower for each negative one, which can be 100% of them, and that isn't added. The few drawn atoms leave the zero of the shifts with a hole unsure by about 0.04 eV, or 8% of a shift of 0.5 eV. In five defects' cells, a cutoff of 600 eV or four k-points moved r²SCAN's shifts by at most 0.01 eV, or 2% of their mean size. Between gases, such shifts were within about 5% of those of PySCF with all electrons, though each metal had only two or three gases. No larger cell was tried, and no second code has repeated a film.", "lab_check": "Against hydroxyls' measured O 1s shifts in eight crystalline hydroxides and oxyhydroxides, r²SCAN's were 14% (0.16 eV) off on average, mostly too small, which passes our bar of 25%. LAK's and HSE06's were 12% off. In amorphous InGaZnO₄, ZnGa₂O₄ and ZnAl₂O₄, seven separations of O 1s from a metal's line, less the same in that metal's own oxide, were 92% (0.23 eV) off in r²SCAN, which misses that bar, though the sources themselves scatter by 0.1 to 0.3 eV. The shifts of metal–metal bonds in GaSe and InSe had the right sign and were 33% too small, but are too few for a test. No shift at a vacancy or a hydride was checked.", "series": "XPS shifts: added H atoms in amorphous InGaZnO₄ (cooled at 3 K/ps)", "cell": {"name": "cell 5, site 127", "atoms_with_no_defect": "In24 Ga24 Zn24 O96", "side_Å": 12.88, "film's_density_g/cm³": 5.88}, "charge": "−1", "hydrogen_is": "a hydroxyl", "atoms_within_4_Å_of_the_defect_or_described_below,_by_their_numbers_in_this_cell,_xyz_in_Å": "H 168: 0.00 0.00 0.00; O 127: 0.78 0.57 0.08; O 89: -1.97 -0.61 0.32; O 164: 0.20 -1.89 -1.27; Ga 35: 1.34 0.59 1.96; Ga 44: -1.83 0.84 1.51; Zn 70: -1.47 -1.10 -1.75; O 114: -0.39 0.26 2.56; Ga 39: 1.68 -1.09 -1.94; In 7: 0.54 2.74 -0.17; O 78: -1.40 2.40 0.67; Zn 52: -1.67 -2.08 1.80; O 154: 3.10 -0.55 -0.96; O 157: 2.45 -0.83 2.09; O 120: 1.58 2.41 1.93; O 160: 1.63 0.35 -3.12; In 8: 0.64 -3.54 0.05; O 167: -0.11 2.84 -2.23; Ga 24: 3.41 -1.40 0.62; O 124: 2.64 2.53 -0.87; O 151: -1.96 0.10 -3.25; Zn 58: -3.75 -1.31 -0.23; In 17: 0.17 -3.88 2.96", "about_this_form": ["This form is a minimum in r²SCAN, but not in HSE06. Relaxing it in HSE06 in our DFT code led to another structure, with a move of 0.8 Å. All values here, HSE06's included, are at r²SCAN's structure.", "Its H is bonded as at charge +1, and metals nearby trap the two further electrons. Except in Ga-rich films with no In, such forms nearly always lie over their site's form at +1 in HSE06, even with the Fermi level at the conduction edge.", "The film doesn't go back once this defect is undone, so its changes include a lasting rearrangement."], "atoms": [{"line": "O 1s of atom 127", "is": "a hydroxyl's O", "neighbours_(and_how_many_O_each_metal_has)": "Ga at 1.97 Å (4 O), In at 2.19 Å (6 O); H at 0.969 Å", "from_the_defect_Å": 0.97, "in_the_perfect_film": "Zn at 1.87 Å (4 O), In at 2.04 Å (6 O), In at 2.04 Å (5 O)", "moved_from_there_Å": 3.73, "initial-state_shift_in_r²SCAN_eV": 0.22, "of_which_the_change_from_the_perfect_film_eV": 0.7, "shift_with_the_hole_eV": {"r²SCAN": 0.94, "LAK": 1.07, "HSE06": 0.93}}, {"line": "In 3d of atom 17", "is": "a metal with a share of the trapped electrons", "neighbours": "O at 2.09, 2.18, 2.24 and 2.26 Å; nearest metal Zn at 2.82 Å", "from_the_defect_Å": 4.88, "in_the_perfect_film": "O at 2.04, 2.07, 2.11, 2.21 and 2.28 Å; nearest metal Zn at 3.20 Å", "moved_from_there_Å": 0.2, "s_electrons_gained_in_r²SCAN": 0.07, "initial-state_shift_in_r²SCAN_eV": 0.48, "of_which_the_change_from_the_perfect_film_eV": 0.49, "shift_with_the_hole_eV": {"r²SCAN": -0.07, "LAK": -0.08, "HSE06": -0.08}}], "other_atoms_within_4_Å": {"columns": "the atom (and its neighbours), its distance from the defect in Å, its initial-state shift in r²SCAN, and the change in that from the perfect film, in eV", "rows": ["O 89 (GaZn3) 2.08 0.38 0.17", "O 164 (InGaZn) 2.29 0.24 0.24", "Ga 35 (4 O) 2.45 -0.09 -0.31", "Ga 44 (4 O) 2.51 -0.04 -0.04", "Zn 70 (4 O) 2.53 0.42 0.33", "O 114 (Ga3) 2.60 0.12 -0.21", "Ga 39 (4 O) 2.79 -0.15 0.01", "In 7 (6 O, was 5 O) 2.80 -0.18 -0.45", "O 78 (InGaZn) 2.86 -0.21 -0.35", "Zn 52 (3 O, was 4 O) 3.22 0.97 0.90", "O 154 (Ga2Zn) 3.29 -0.40 -0.26", "O 157 (InGa2) 3.32 -0.21 0.06", "O 120 (InGaZn2) 3.47 0.10 -0.53", "O 160 (InGa2Zn) 3.53 0.16 -0.13", "In 8 (5 O, was 6 O) 3.60 0.45 0.64", "O 167 (In2GaZn) 3.61 0.28 -0.10", "Ga 24 (4 O) 3.73 -0.52 0.04", "O 124 (InZn3) 3.76 -0.04 -0.27", "O 151 (In2Zn2) 3.80 -0.05 0.04", "Zn 58 (4 O) 3.98 0.23 0.11"]}, "initial-state_shifts_in_r²SCAN_of_the_cell's_95_O_other_than_a_hydroxyl's": {"mean_change_from_the_perfect_film_of_the_11_within_4_Å_eV": -0.12, "greatest_eV": {"here": 0.77, "at_the_same_sites_in_the_perfect_film": 0.79}, "number_over_+0.8_eV": {"here": 0, "at_the_same_sites_in_the_perfect_film": 0}}, "rough_addition_to_the_shifts_beside_the_defect_if_it_were_alone,_with_no_background_or_free_carriers,_as_a_point_charge_in_the_film's_calculated_static_permittivity_eV": -0.21, "mean_seconds_for_one_hole_on_16_vCPUs,_with_the_last_two_starting_from_r²SCAN's_orbitals": {"the start in PBEsol": 368, "r²SCAN": 689, "LAK": 774, "HSE06": 3491}, "run_times": ["r²SCAN ground state, with core levels and field gradients, in VASP, 2 runs (168 to 169 atoms): 718 to 863 s each on 16 vCPUs (AMD EPYC, Intel Xeon).", "single points with a core hole in r²SCAN, then LAK, then HSE06, in VASP, 2 runs (169 atoms): 4,529 to 6,120 s each on 16 vCPUs (AMD EPYC).", "LAK ground state, with core levels and field gradients, in VASP (169 atoms): 682 s on 16 vCPUs (Intel Xeon).", "HSE06 ground state, with core levels and field gradients, in VASP (169 atoms): 3,299 s on 16 vCPUs (AMD EPYC)."]}